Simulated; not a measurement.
{"formula": "ScZr2B6", "space_group": "P6/mmm", "property": "orbital make-up of the electronic states", "method": {"name": "r²SCAN, with Löwdin's projections of the states", "program": "our DFT code", "known_error": "In our tests on 61 crystals, our DFT code and VASP agreed within 0.05 eV on a centre and 1 point on a share nine times in ten, but another choice of orbitals often changes a share by 10 to 60% of itself, and typically moves a centre by 0.1 eV, or by 0.3 for an early metal's d and 0.7 for a metal's p."}, "notes": ["Our DFT code projects the states on free atoms' orbitals, made orthogonal by Löwdin's method, and our own script averages over energy, so counts and shares are approximate.", "A shell's centre is the mean energy of the middle 80% of its filled states, over all its element's atoms, and its marks are the means around their 10% and 90% points. Its count includes its share of the bonds, so a formally empty shell has one too.", "Energies are from the Fermi level, and states are counted down to −17 eV. A shell may have gaps between its marks, so its centre is a mean and needn't be a level. Weight in a distant band can pull a mark far out, and the centre too.", "Densities of states are of both spins, and are converged to about 5%, except beside narrow peaks and in dips. Those at the Fermi level are averaged over about 0.1 eV, so beside a steep edge they take in its tail.", "The rest of the states lies in shells that aren't named, such as most elements' outer s, or in no orbital, as between the atoms. Most metals' empty p shells aren't projected on, so their neighbours' counts and shares take in part of that weight.", "The d shell of Sc is wide enough to take in part of the neighbours' states, so its weight in the filled states and at the Fermi level can be too high."], "values": {"filled_shells": {"Sc 3d": {"electrons_per_atom": 1.9, "centre_eV": -2.59, "lower_mark_eV": -8.0, "upper_mark_eV": -0.4}, "Zr 4d": {"electrons_per_atom": 2.9, "centre_eV": -3.04, "lower_mark_eV": -8.4, "upper_mark_eV": -0.6}, "B 2p": {"electrons_per_atom": 2.5, "centre_eV": -3.97, "lower_mark_eV": -8.5, "upper_mark_eV": -1.6}}, "states_at_the_fermi_level_per_eV_per_atom": 0.17, "mean_states_per_eV_per_atom_in_ranges_from_the_fermi_level": {"−1.5 to 0 eV": 0.27, "−0.3 to 0 eV": 0.2, "0 to 0.3 eV": 0.15, "0 to 1.5 eV": 0.11}, "shares_at_the_fermi_level_percent": {"Zr 4d": 47, "B 2p": 25, "Sc 3d": 24, "the rest": 3}, "states_at_the_fermi_level_per_eV_per_atom_of_its_element": {"Sc 3d": 0.36, "Zr 4d": 0.35, "B 2p": 0.064}}, "structure": {"cell": {"a": 5.471, "c": 3.54}, "sites": [["Sc", "1a", 0, 0, 0], ["Zr", "2c", "1/3", "2/3", 0], ["B", "6k", 0.3322, 0, 0.5]], "relaxed_in": "r²SCAN", "starting_structure": "a calculated one from the Alexandria database"}, "ground_state": {"method": "r²SCAN", "program": "our DFT code", "energy_above_hull_meV_per_atom": 0, "magnetic_order": "none"}, "notes_on_the_results": {"notes": ["Within 1.5 eV of the Fermi level the density of states, per eV and atom and averaged over about 0.1 eV, is highest (0.39) at −1.40 eV. Within 1.5 eV of the Fermi level it is lowest (0.059) at +0.80 eV."]}, "run_times": {"this_property": ["Our DFT code, r²SCAN single point with density of states (9 atoms, 640 k-points, 3,724-point k-mesh for the density of states): 25 s on 4 vCPUs (AMD EPYC)."]}}